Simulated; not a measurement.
{"formula": "Ba4O3", "space_group": "P-43m", "property": "point defect", "of": {"defect": "N on O's site"}, "method": {"name": "r²SCAN+rVV10 supercell at one k-point, searched from several starting structures in PBEsol, relaxed in VASP, given its energies by single points in our DFT code, corrected for its size, and set against HSE06's band edges", "program": "VASP 6.6.1 for the supercells' structures, with our DFT code for their energies, our DFT code for the band edges and the permittivity, and pydefect 0.10.1 for the correction", "known_error": "Twenty-four acceptors' levels were 0.26 eV from measured ones on average, and mostly too deep; formation energies were 0.5 eV off for Schottky and Frenkel pairs, nearly all in halides, and a like calculation of neutral oxygen vacancies was 0.8 eV off. All those tests but the oxygen vacancies' had VASP's energies for the supercells, and not our DFT code's. The cells weren't relaxed again in our DFT code, which would usually change the energies only slightly."}, "notes": ["Only the nearest neighbours are listed, so longer bonds may be left out."], "caution": "Some of these results are doubtful; see the notes after them.", "values": {"host_band_gap_eV": 0.45, "stable_charges": [0, -1], "transition_levels": [{"charges": "0/-1", "above_valence_band_eV": 0.02, "below_conduction_band_eV": 0.43, "kind": "shallow acceptor"}], "formation_energy_with_fermi_level_at_valence_band_top_eV": {"0": 0.52, "-1": 0.55}, "formation_energy_with_fermi_level_in_mid_gap_eV": 0.32, "growth_for_these_energies": {"favours_the_defect": "most", "chemical_potentials_from_elements_at_0_K_eV": {"N": -1.92, "O": -5.66}, "in_equilibrium_with": ["the phases into which the crystal would decompose, in its place", "elemental Ba", "solid BaO from the Materials Project", "solid Ba₃N from the Materials Project"]}}, "structure": {"cell": {"a": 6.029}, "sites": [["Ba", "4e", 0.2673, 0.2673, 0.2673], ["O", "3c", 0, 0.5, 0.5]], "relaxed_in": "r²SCAN+rVV10", "starting_structure": "a calculated one from the Alexandria database"}, "ground_state": {"method": "r²SCAN+rVV10", "program": "our DFT code", "energy_above_hull_meV_per_atom": 123, "magnetic_order": "none"}, "notes_on_the_results": {"notes": ["Charges from +1 to −1 were calculated, in a supercell of 56 atoms whose images lie 12.1 Å apart. There, at one mean-value k-point, away from Γ, VASP relaxed ten defect structures with PBEsol, and then, with r²SCAN+rVV10, the best at each charge that the defect held. A relaxation stops, often at its first step in the second functional, once it is predicted to gain under 4 meV more in the first or 8 meV in the second, and that gain is counted. One that runs out of steps may have up to 50 meV left. The size correction (after Kumagai and Oba) uses a static permittivity of 18.0, from our DFT code's perturbation theory with r²SCAN. That functional gives this crystal a direct gap of only 0.55 eV, so the permittivity is a rough one, from a coarse k-mesh that avoids the points of high symmetry.", "Aligned by the mean electrostatic potential, HSE06's valence-band top lies 0.08 eV below r²SCAN+rVV10's, and its conduction-band bottom 0.03 eV above r²SCAN+rVV10's, whose gap is 0.35 eV with the supercell's settings. Unless it is said below, a deep level stays put while those edges move, so its depth changes by that edge's shift.", "The formation energies and levels are from single points in our DFT code with r²SCAN+rVV10, at the same k-point, on the structures that VASP relaxed: the perfect cell's and the defect's at charges of +1, 0 and −1. The elements' energies are our DFT code's too, as the chemical potentials are. The structures, the spins, the orbitals that decide which states count and the band masses are VASP's. So are r²SCAN's own gap and band edges above.", "The level (0/−1) is shallow: no deeper state of its hole was found by a search that began in PBEsol, and a hydrogen-like model with a calculated band mass of 0.54 free-electron masses binds it by roughly 0.023 eV.", "At a charge of −1, it has 4 Ba at 2.57 Å, where O had 4 Ba at 2.56 Å.", "These energies put the crystal 123 meV per atom above its competing phases of other formulas, so it is taken as level with them, which narrows the chemical potentials' range or fixes them.", "With the Fermi level at the valence-band top, the formation energy is 3.69 eV at a charge of +1. By these runs that charge is never stable, and in a larger cell the defect may not keep it.", "N₂ and O₂ are taken as no richer than at 1000 K and 1 bar, and all else is at 0 K. No growth is in equilibrium with so unstable a crystal. Its own atoms' chemical potentials are on average 0.12 eV higher than those that are used, and one element's may be many times that, which would shift the formation energies, but not the levels.", "The remaining notes are on the crystal's structure and ground state.", "Another structure of this formula, one from Alexandria in space group R-3m, lies 79 meV per atom below the crystal.", "In r²SCAN+rVV10, a gap as narrow as this crystal's is often half the real one, or less."]}, "run_times": {"this_property": ["Our DFT code, r²SCAN single point, 2 runs (7 atoms): 7 s (54 k-points) and 9 s (256 k-points) on 4 vCPUs (AMD EPYC).", "Our DFT code, r²SCAN single point with band energies, 3 runs (7 atoms, 5×5×5 k-mesh): from 8 s (bands at 10 k-points) to 16 s (bands at 28 k-points) on 4 vCPUs (AMD EPYC), summing to 38 s.", "Our DFT code, HSE06 single point with band energies (7 atoms, 5×5×5 k-mesh, bands at 3 k-points): 62 s on 16 vCPUs (Intel Xeon).", "Our DFT code, r²SCAN single point with band energies (7 atoms, 5×5×5 k-mesh, bands at 4 k-points): 5 s on 4 vCPUs (Intel Xeon).", "Our DFT code, r²SCAN DFPT permittivity and Born charges with their ground state (7 atoms, 54 k-points): 60 s on 4 vCPUs (Intel Xeon).", "Our DFT code, r²SCAN DFPT Γ-point phonons with their ground state (7 atoms, 54 k-points): 5.2 min on 4 vCPUs (Intel Xeon).", "pydefect, finite-size charge corrections, 9 runs: 2 to 3 s each on 4 vCPUs, summing to 20 s.", "Our DFT code, r²SCAN+rVV10 single point, 4 runs (56 atoms, 1 k-point): from 69 s (charged cell) to 5.4 min (spin-polarised) on 4 vCPUs (Intel Xeon), summing to 9.4 min.", "Our DFT code, r²SCAN+rVV10 single point with band energies (7 atoms, 5×5×5 k-mesh, bands at 4 k-points): 7 s on 4 vCPUs (Intel Xeon).", "Its runs, timed or not, include those on the perfect crystal, and any on an element, but not those behind its hull of competing phases."]}}